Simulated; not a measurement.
{"formula": "Ca4Ta6O19", "space_group": "I23", "property": "band gap", "method": {"name": "HSE06, without phonons or spin–orbit coupling, but for the values that name the coupling", "program": "dft"}, "notes": ["The change that spin–orbit coupling makes to the gap is from HSE06 made self-consistent with it."], "values": {"band_gap_eV": 4.33, "gap_type": "direct", "valence_top_at": "Γ", "conduction_bottom_at": "Γ", "least_direct_gap_eV": 4.33, "band_gap_with_spin_orbit_eV": 4.33, "least_direct_gap_with_spin_orbit_eV": 4.33}, "structure": {"cell": {"a": 9.258}, "sites": [["Ca", "8c", 0.1408, 0.1408, 0.1408], ["Ta", "12e", 0.167, 0.5, 0], ["O", "2a", 0, 0, 0], ["O", "12d", 0.3621, 0, 0], ["O", "24f", 0.0239, 0.2866, 0.3278]], "relaxed_in": "r²SCAN", "starting_structure": "a calculated one from the Alexandria database"}, "ground_state": {"method": "r²SCAN", "program": "dft", "energy_above_hull_meV_per_atom": 117, "band_gap_eV": 3.3, "band_gap_with_spin_orbit_eV": 3.31, "magnetic_order": "none"}, "notes_on_the_results": {"on_the_method": {"known_error": "In our tests on 35 oxides of early transition metals to which it gave over 4 eV, HSE06's gap was always wider than the measured one, mostly an edge of absorption, by 1.0 eV on average."}}, "run_times": {"this_property": ["HSE06 single point with band energies (29 atoms, 3×3×3 k-mesh, bands at 3 k-points): 43 s on 16 vCPUs (AMD EPYC).", "HSE06 single point (29 atoms, 2×2×2 k-mesh): 8 s on 16 vCPUs (Intel Xeon 6975P-C).", "HSE06+SOC single point (29 atoms, 2×2×2 k-mesh): 50 s on 16 vCPUs (AMD EPYC).", "Together these used 27 vCPU-minutes."]}}